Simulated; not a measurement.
{"material": "amorphous Hf₀.₆Ta₀.₄O₂.₂ on GaN", "family": "amorphous insulators on GaN and silicon carbide", "design": {"channel": "GaN", "host": "Hf", "guest": "Ta", "share": 0.4, "nitrogen": 0}, "what": "one periodic stack of amorphous Hf₀.₆Ta₀.₄O₂.₂ and GaN(0001), with two interfaces", "formula": "Ga120Hf18Ta12H18N120O75", "method": "Quenched from the melt with the learned potential PET-MAD, and partly relaxed in r²SCAN with the channel's inner planes held. The barriers use this stack's line-up, HSE06 edges for the channel, and dielectric-dependent PBE0 edges for the vibrating glass. The channel is two mirrored halves, whose backs are capped with hydrogen and face each other across a gap.", "check_against_measurements": {"summary": "Barriers for holes were compared with 18 photoemission values from three groups, mostly of simple oxides on GaN. A change of insulator within one group's values was 0.63 eV off, against 1.03 eV for predicting no change, but among the metal oxides alone it was hardly better than predicting no change. Barriers for electrons failed the same check (1.6 eV off, no better than no change), and oxynitrides, the interface's own dipole and the other properties are unchecked.", "properties": {"barrier for holes": {"bar": "missed, with an error in a change of 0.63 eV, where 0.5 was allowed and predicting no change gives 1.03", "least_change_taken_as_resolved": "0.65 eV"}}, "failed": {"barrier for electrons": "an error in a change of 1.63 eV, against a bar of 0.50 and 1.60 for predicting no change"}}, "known_limit": "Against 12 measured cases on GaN and SiC, ten of this method's conduction edges were within about 0.8 eV, as often high as low. MgO's was about 3 eV too low, and that of an oxide of Al and Ti 1.5 eV too high. So a change in the barrier for electrons between insulators was no better than predicting none.", "caveats": ["By our own rule, a cell is partly crystallised if its cations' strongest Bragg peak is over half a perfect crystal's. Glassy ones have 0.15 to 0.4 of it, and some lie between.", "The hybrid's gaps of these glasses can miss those of real films by about 2 eV either way. Silica's is 9.9 eV against a measured 8.9 (Afanas'ev and Stesmans, 2000), and MgO's barriers on GaN are 2.3 eV for holes and 0.1 for electrons, against a measured 1.2 and 2.8 (Supardan and colleagues, 2019)."], "against_photoemission": "This very pair wasn't compared. In the check's HfO₂ on GaN, the barrier for holes is 0.31 eV above the median of 2 series of measurements (whose values span 1.3 eV). This design may miss by another amount.", "quench_ps": 13.8, "partly_crystallised": false, "strongest_bragg_peak_of_the_cations": 0.251, "barriers_ev": {"electrons": 1.756, "holes": 0.999}, "r2scan_gap_at_one_k_point_ev": 2.39, "largest_force_left_ev_angstrom": 0.052, "structure_from_learned_potential": {"lattice_angstrom": [[9.567, 5.524, 0.0], [-9.567, 5.524, 0.0], [0.0, 0.0, 44.33]], "sites_fractional": [["Ga", 0.0063, 0.5099, 0.6325], ["Ga", 0.1699, 0.8376, 0.6321], ["Ga", 0.0044, 0.0045, 0.632], ["Ga", 0.1738, 0.341, 0.6323], ["Ga", 0.3396, 0.6796, 0.6333], ["Ga", 0.3424, 0.1721, 0.6323], ["Ga", 0.505, 0.5063, 0.6317], ["Ga", 0.6715, 0.838, 0.6321], ["Ga", 0.5101, 0.0053, 0.635], ["Ga", 0.6702, 0.3357, 0.6344], ["Ga", 0.8377, 0.6728, 0.6317], ["Ga", 0.842, 0.1742, 0.633], ["N", 0.1712, 0.6726, 0.6177], ["N", 0.3408, 0.0037, 0.6199], ["N", 0.1742, 0.1723, 0.6185], ["N", 0.338, 0.5099, 0.6193], ["N", 0.5064, 0.8408, 0.618], ["N", 0.5056, 0.3371, 0.6182], ["N", 0.6724, 0.6731, 0.6175], ["N", 0.8404, 0.0074, 0.6182], ["N", 0.6736, 0.1724, 0.619], ["N", 0.8351, 0.5028, 0.6187], ["N", 0.0034, 0.8389, 0.6178], ["N", 0.0073, 0.3417, 0.619], ["Ga", 0.1673, 0.6671, 0.5741], ["Ga", 0.3349, 0.0003, 0.5749], ["Ga", 0.1678, 0.1673, 0.5744], ["Ga", 0.334, 0.5019, 0.5747], ["Ga", 0.5007, 0.8346, 0.5744], ["Ga", 0.5011, 0.3336, 0.5743], ["Ga", 0.6677, 0.6678, 0.574], ["Ga", 0.8342, 0.001, 0.5743], ["Ga", 0.6672, 0.1672, 0.5749], ["Ga", 0.8329, 0.4996, 0.5746], ["Ga", 0.0003, 0.834, 0.574], ["Ga", 0.0007, 0.3343, 0.5746], ["N", 0.0, 0.5, 0.5599], ["N", 0.1667, 0.8333, 0.5599], ["N", 0.0, 0.0, 0.5599], ["N", 0.1667, 0.3333, 0.5599], ["N", 0.3333, 0.6667, 0.5599], ["N", 0.3333, 0.1667, 0.5599], ["N", 0.5, 0.5, 0.5599], ["N", 0.6667, 0.8333, 0.5599], ["N", 0.5, 0.0, 0.5599], ["N", 0.6667, 0.3333, 0.5599], ["N", 0.8333, 0.6667, 0.5599], ["N", 0.8333, 0.1667, 0.5599], ["Ga", 0.0, 0.5, 0.5158], ["Ga", 0.1667, 0.8333, 0.5158], ["Ga", 0.0, 0.0, 0.5158], ["Ga", 0.1667, 0.3333, 0.5158], ["Ga", 0.3333, 0.6667, 0.5158], ["Ga", 0.3333, 0.1667, 0.5158], ["Ga", 0.5, 0.5, 0.5158], ["Ga", 0.6667, 0.8333, 0.5158], ["Ga", 0.5, 0.0, 0.5158], ["Ga", 0.6667, 0.3333, 0.5158], ["Ga", 0.8333, 0.6667, 0.5158], ["Ga", 0.8333, 0.1667, 0.5158], ["N", 0.1667, 0.6667, 0.5013], ["N", 0.3333, 1.0, 0.5013], ["N", 0.1667, 0.1667, 0.5013], ["N", 0.3333, 0.5, 0.5013], ["N", 0.5, 0.8333, 0.5013], ["N", 0.5, 0.3333, 0.5013], ["N", 0.6667, 0.6667, 0.5013], ["N", 0.8333, 1.0, 0.5013], ["N", 0.6667, 0.1667, 0.5013], ["N", 0.8333, 0.5, 0.5013], ["N", 0.0, 0.8333, 0.5013], ["N", 1.0, 0.3333, 0.5013], ["Ga", 0.1667, 0.6667, 0.4572], ["Ga", 0.3333, 1.0, 0.4572], ["Ga", 0.1667, 0.1667, 0.4572], ["Ga", 0.3333, 0.5, 0.4572], ["Ga", 0.5, 0.8333, 0.4572], ["Ga", 0.5, 0.3333, 0.4572], ["Ga", 0.6667, 0.6667, 0.4572], ["Ga", 0.8333, 1.0, 0.4572], ["Ga", 0.6667, 0.1667, 0.4572], ["Ga", 0.8333, 0.5, 0.4572], ["Ga", 0.0, 0.8333, 0.4572], ["Ga", 1.0, 0.3333, 0.4572], ["N", 0.0, 0.5, 0.4427], ["N", 0.1667, 0.8333, 0.4427], ["N", 0.0, 0.0, 0.4427], ["N", 0.1667, 0.3333, 0.4427], ["N", 0.3333, 0.6667, 0.4427], ["N", 0.3333, 0.1667, 0.4427], ["N", 0.5, 0.5, 0.4427], ["N", 0.6667, 0.8333, 0.4427], ["N", 0.5, 0.0, 0.4427], ["N", 0.6667, 0.3333, 0.4427], ["N", 0.8333, 0.6667, 0.4427], ["N", 0.8333, 0.1667, 0.4427], ["Ga", 0.0, 0.5, 0.3986], ["Ga", 0.1667, 0.8333, 0.3986], ["Ga", 0.0, 0.0, 0.3986], ["Ga", 0.1667, 0.3333, 0.3986], ["Ga", 0.3333, 0.6667, 0.3986], ["Ga", 0.3333, 0.1667, 0.3986], ["Ga", 0.5, 0.5, 0.3986], ["Ga", 0.6667, 0.8333, 0.3986], ["Ga", 0.5, 0.0, 0.3986], ["Ga", 0.6667, 0.3333, 0.3986], ["Ga", 0.8333, 0.6667, 0.3986], ["Ga", 0.8333, 0.1667, 0.3986], ["N", 0.1667, 0.6667, 0.3841], ["N", 0.3333, 1.0, 0.3841], ["N", 0.1667, 0.1667, 0.3841], ["N", 0.3333, 0.5, 0.3841], ["N", 0.5, 0.8333, 0.3841], ["N", 0.5, 0.3333, 0.3841], ["N", 0.6667, 0.6667, 0.3841], ["N", 0.8333, 1.0, 0.3841], ["N", 0.6667, 0.1667, 0.3841], ["N", 0.8333, 0.5, 0.3841], ["N", 0.0, 0.8333, 0.3841], ["N", 1.0, 0.3333, 0.3841], ["H", 0.3333, 1.0, 0.3611], ["H", 0.1667, 0.1667, 0.3611], ["H", 0.3333, 0.5, 0.3611], ["H", 0.5, 0.8333, 0.3611], ["H", 0.6667, 0.6667, 0.3611], ["H", 0.6667, 0.1667, 0.3611], ["H", 0.8333, 0.5, 0.3611], ["H", 0.0, 0.8333, 0.3611], ["H", 1.0, 0.3333, 0.3611], ["Ga", 0.0007, 0.4982, 0.0013], ["Ga", 0.1702, 0.8331, 0.0012], ["Ga", 0.9976, 0.0009, 0.9975], ["Ga", 0.165, 0.3304, 0.9999], ["Ga", 0.339, 0.6664, 0.0039], ["Ga", 0.3305, 0.1618, 0.0002], ["Ga", 0.5021, 0.5027, 0.0012], ["Ga", 0.6667, 0.8368, 0.0019], ["Ga", 0.4961, 0.0012, 0.9976], ["Ga", 0.6656, 0.3339, 0.9999], ["Ga", 0.8359, 0.6709, 0.0021], ["Ga", 0.8349, 0.1693, 0.0002], ["N", 0.1678, 0.6645, 0.0152], ["N", 0.3335, 0.9996, 0.0156], ["N", 0.1647, 0.1638, 0.0143], ["N", 0.333, 0.4955, 0.0153], ["N", 0.5014, 0.8391, 0.0152], ["N", 0.4977, 0.3321, 0.0139], ["N", 0.6683, 0.6703, 0.0157], ["N", 0.834, 0.0023, 0.0146], ["N", 0.6654, 0.167, 0.0131], ["N", 0.8343, 0.5007, 0.0144], ["N", 0.0035, 0.8373, 0.0137], ["N", 0.0002, 0.3329, 0.0153], ["Ga", 0.1664, 0.6664, 0.0591], ["Ga", 0.334, 0.0002, 0.0588], ["Ga", 0.1662, 0.1658, 0.0581], ["Ga", 0.3328, 0.4983, 0.0591], ["Ga", 0.5008, 0.8355, 0.059], ["Ga", 0.4993, 0.3326, 0.0583], ["Ga", 0.6668, 0.6672, 0.0593], ["Ga", 0.8344, 0.0008, 0.0585], ["Ga", 0.6662, 0.1662, 0.0578], ["Ga", 0.8335, 0.4997, 0.0586], ["Ga", 0.0011, 0.8351, 0.0582], ["Ga", 0.0003, 0.333, 0.0588], ["N", 0.0, 0.5, 0.073], ["N", 0.1667, 0.8333, 0.073], ["N", 0.0, 0.0, 0.073], ["N", 0.1667, 0.3333, 0.073], ["N", 0.3333, 0.6667, 0.073], ["N", 0.3333, 0.1667, 0.073], ["N", 0.5, 0.5, 0.073], ["N", 0.6667, 0.8333, 0.073], ["N", 0.5, 0.0, 0.073], ["N", 0.6667, 0.3333, 0.073], ["N", 0.8333, 0.6667, 0.073], ["N", 0.8333, 0.1667, 0.073], ["Ga", 0.0, 0.5, 0.1172], ["Ga", 0.1667, 0.8333, 0.1172], ["Ga", 0.0, 0.0, 0.1172], ["Ga", 0.1667, 0.3333, 0.1172], ["Ga", 0.3333, 0.6667, 0.1172], ["Ga", 0.3333, 0.1667, 0.1172], ["Ga", 0.5, 0.5, 0.1172], ["Ga", 0.6667, 0.8333, 0.1172], ["Ga", 0.5, 0.0, 0.1172], ["Ga", 0.6667, 0.3333, 0.1172], ["Ga", 0.8333, 0.6667, 0.1172], ["Ga", 0.8333, 0.1667, 0.1172], ["N", 0.1667, 0.6667, 0.1316], ["N", 0.3333, 1.0, 0.1316], ["N", 0.1667, 0.1667, 0.1316], ["N", 0.3333, 0.5, 0.1316], ["N", 0.5, 0.8333, 0.1316], ["N", 0.5, 0.3333, 0.1316], ["N", 0.6667, 0.6667, 0.1316], ["N", 0.8333, 1.0, 0.1316], ["N", 0.6667, 0.1667, 0.1316], ["N", 0.8333, 0.5, 0.1316], ["N", 0.0, 0.8333, 0.1316], ["N", 1.0, 0.3333, 0.1316], ["Ga", 0.1667, 0.6667, 0.1758], ["Ga", 0.3333, 1.0, 0.1758], ["Ga", 0.1667, 0.1667, 0.1758], ["Ga", 0.3333, 0.5, 0.1758], ["Ga", 0.5, 0.8333, 0.1758], ["Ga", 0.5, 0.3333, 0.1758], ["Ga", 0.6667, 0.6667, 0.1758], ["Ga", 0.8333, 1.0, 0.1758], ["Ga", 0.6667, 0.1667, 0.1758], ["Ga", 0.8333, 0.5, 0.1758], ["Ga", 0.0, 0.8333, 0.1758], ["Ga", 1.0, 0.3333, 0.1758], ["N", 0.0, 0.5, 0.1902], ["N", 0.1667, 0.8333, 0.1902], ["N", 0.0, 0.0, 0.1902], ["N", 0.1667, 0.3333, 0.1902], ["N", 0.3333, 0.6667, 0.1902], ["N", 0.3333, 0.1667, 0.1902], ["N", 0.5, 0.5, 0.1902], ["N", 0.6667, 0.8333, 0.1902], ["N", 0.5, 0.0, 0.1902], ["N", 0.6667, 0.3333, 0.1902], ["N", 0.8333, 0.6667, 0.1902], ["N", 0.8333, 0.1667, 0.1902], ["Ga", 0.0, 0.5, 0.2344], ["Ga", 0.1667, 0.8333, 0.2344], ["Ga", 0.0, 0.0, 0.2344], ["Ga", 0.1667, 0.3333, 0.2344], ["Ga", 0.3333, 0.6667, 0.2344], ["Ga", 0.3333, 0.1667, 0.2344], ["Ga", 0.5, 0.5, 0.2344], ["Ga", 0.6667, 0.8333, 0.2344], ["Ga", 0.5, 0.0, 0.2344], ["Ga", 0.6667, 0.3333, 0.2344], ["Ga", 0.8333, 0.6667, 0.2344], ["Ga", 0.8333, 0.1667, 0.2344], ["N", 0.1667, 0.6667, 0.2488], ["N", 0.3333, 1.0, 0.2488], ["N", 0.1667, 0.1667, 0.2488], ["N", 0.3333, 0.5, 0.2488], ["N", 0.5, 0.8333, 0.2488], ["N", 0.5, 0.3333, 0.2488], ["N", 0.6667, 0.6667, 0.2488], ["N", 0.8333, 1.0, 0.2488], ["N", 0.6667, 0.1667, 0.2488], ["N", 0.8333, 0.5, 0.2488], ["N", 0.0, 0.8333, 0.2488], ["N", 1.0, 0.3333, 0.2488], ["H", 0.3333, 1.0, 0.2718], ["H", 0.1667, 0.1667, 0.2718], ["H", 0.3333, 0.5, 0.2718], ["H", 0.5, 0.8333, 0.2718], ["H", 0.6667, 0.6667, 0.2718], ["H", 0.6667, 0.1667, 0.2718], ["H", 0.8333, 0.5, 0.2718], ["H", 0.0, 0.8333, 0.2718], ["H", 1.0, 0.3333, 0.2718], ["Hf", 0.3954, 0.5069, 0.807], ["O", 0.1331, 0.8187, 0.6726], ["O", 0.2118, 0.6048, 0.863], ["O", 0.3433, 0.1744, 0.676], ["O", 0.3841, 0.2884, 0.7925], ["Hf", 0.7175, 0.0091, 0.6994], ["O", 0.7058, 0.0744, 0.9051], ["O", 0.9754, 0.0094, 0.9563], ["O", 0.816, 0.7735, 0.7871], ["Ta", 0.3642, 0.8171, 0.7104], ["O", 0.3281, 0.8595, 0.7743], ["O", 0.8476, 0.1825, 0.9581], ["O", 0.181, 0.0054, 0.776], ["O", 0.7864, 0.0281, 0.8471], ["Ta", 0.3209, 0.7879, 0.8754], ["O", 0.5381, 0.5398, 0.9601], ["O", 0.1683, 0.7039, 0.7253], ["O", 0.0584, 0.1495, 0.8051], ["O", 0.8453, 0.6667, 0.674], ["O", 0.6851, 0.6541, 0.7279], ["O", 0.3731, 0.6702, 0.7325], ["O", 0.5285, 0.5103, 0.6716], ["O", 0.6671, 0.3311, 0.677], ["Hf", 0.6661, 0.5129, 0.6977], ["O", 0.748, 0.495, 0.7904], ["O", 0.5162, 0.8803, 0.8589], ["O", 0.4168, 0.9976, 0.8939], ["O", 0.1628, 0.4739, 0.9148], ["Ta", 0.1951, 0.1836, 0.7773], ["Hf", 0.1976, 0.5362, 0.7536], ["Ta", 0.144, 0.815, 0.7666], ["Ta", 0.3061, 0.9727, 0.9312], ["O", 0.2975, 0.123, 0.9591], ["Hf", 0.6385, 0.0705, 0.7685], ["O", 0.0254, 0.4924, 0.9594], ["Ta", 0.793, 0.4225, 0.8699], ["O", 0.8055, 0.5359, 0.9048], ["O", 0.8209, 0.7681, 0.8462], ["Hf", 0.567, 0.3768, 0.7697], ["O", 0.5433, 0.1833, 0.7599], ["Hf", 0.4498, 0.8341, 0.8108], ["O", 0.5424, 0.0277, 0.6766], ["Hf", 0.9135, 0.2035, 0.8206], ["O", 0.8888, 0.365, 0.9012], ["O", 0.7838, 0.9389, 0.7352], ["Hf", 0.8103, 0.0076, 0.9313], ["O", 0.5291, 0.3504, 0.725], ["Hf", 0.6887, 0.8296, 0.8574], ["O", 0.0164, 0.8034, 0.7339], ["Hf", 0.17, 0.1674, 0.9306], ["Ta", 0.8386, 0.6506, 0.8176], ["O", 0.5948, 0.2735, 0.8798], ["O", 0.5665, 0.0433, 0.8114], ["O", 0.1669, 0.1762, 0.7337], ["O", 0.3311, 0.2876, 0.9045], ["Hf", 0.1167, 0.6024, 0.8227], ["Ta", 0.6971, 0.5247, 0.9382], ["O", 0.8303, 0.1832, 0.7818], ["Ta", 0.9935, 0.3335, 0.9293], ["O", 0.1488, 0.3081, 0.9589], ["O", 0.8571, 0.1879, 0.6752], ["Hf", 0.5315, 0.6898, 0.932], ["Ta", 0.0041, 0.6924, 0.6998], ["O", 0.7227, 0.1932, 0.7234], ["O", 0.5471, 0.5608, 0.7771], ["O", 0.0291, 0.025, 0.6743], ["O", 0.6993, 0.8281, 0.9036], ["O", 0.6624, 0.8517, 0.9597], ["O", 0.9368, 0.5693, 0.8446], ["O", 0.3389, 0.9808, 0.7167], ["O", 0.0849, 0.607, 0.776], ["O", 0.2791, 0.8218, 0.8347], ["O", 0.6849, 0.494, 0.8481], ["O", 0.1689, 0.001, 0.9127], ["O", 0.0458, 0.3935, 0.7287], ["O", 0.6808, 0.8607, 0.6724], ["O", 0.1961, 0.7772, 0.9072], ["O", 0.9948, 0.1711, 0.9109], ["O", 0.3008, 0.6226, 0.7995], ["O", 0.8525, 0.5138, 0.719], ["Hf", 0.207, 0.6447, 0.938], ["O", 0.0501, 0.4018, 0.822], ["O", 0.3655, 0.6627, 0.9626], ["Ta", 0.6941, 0.7719, 0.7587], ["O", 0.5327, 0.7026, 0.8285], ["O", 0.593, 0.8565, 0.7783], ["O", 0.3828, 0.4141, 0.8453], ["Hf", 0.62, 0.0933, 0.8698], ["Hf", 0.4858, 0.3878, 0.8769], ["O", 0.2392, 0.3909, 0.7735], ["O", 0.4619, 0.0073, 0.9572], ["O", 0.0338, 0.7544, 0.8049], ["Hf", 0.5206, 0.1587, 0.7102], ["O", 0.1921, 0.813, 0.9602], ["O", 0.6648, 0.3664, 0.9586], ["O", 0.3464, 0.7393, 0.6726], ["O", 0.3983, 0.7205, 0.9078], ["O", 0.8287, 0.6714, 0.9602], ["Hf", 0.8915, 0.3606, 0.7034], ["O", 0.5473, 0.9452, 0.7284], ["Ta", 0.1827, 0.1725, 0.6918], ["O", 0.5744, 0.5523, 0.9058], ["O", 0.7852, 0.2663, 0.8475], ["O", 0.0056, 0.5254, 0.6742], ["O", 0.1847, 0.3238, 0.6743]]}, "structure_after_r2scan": {"lattice_angstrom": [[9.567, 5.524, 0.0], [-9.567, 5.524, 0.0], [0.0, 0.0, 44.33]], "sites_fractional": [["Ga", 0.0032, 0.5054, 0.6327], ["Ga", 0.1664, 0.8332, 0.6324], ["Ga", 0.0018, 0.0012, 0.6318], ["Ga", 0.1717, 0.3375, 0.6327], ["Ga", 0.3373, 0.676, 0.6335], ["Ga", 0.3402, 0.1686, 0.6324], ["Ga", 0.5019, 0.5025, 0.6313], ["Ga", 0.6691, 0.8346, 0.6318], ["Ga", 0.5083, 0.0029, 0.6345], ["Ga", 0.6681, 0.3324, 0.6339], ["Ga", 0.8346, 0.6689, 0.6317], ["Ga", 0.8387, 0.17, 0.633], ["N", 0.1688, 0.6688, 0.618], ["N", 0.3376, 0.9999, 0.6199], ["N", 0.1723, 0.1694, 0.6185], ["N", 0.335, 0.5066, 0.6192], ["N", 0.5036, 0.8374, 0.618], ["N", 0.503, 0.3334, 0.618], ["N", 0.6698, 0.6695, 0.6175], ["N", 0.8381, 0.0043, 0.6181], ["N", 0.6721, 0.1697, 0.6185], ["N", 0.8336, 0.5003, 0.6185], ["N", 0.0008, 0.8356, 0.6178], ["N", 0.0051, 0.3378, 0.6192], ["Ga", 0.167, 0.6667, 0.5743], ["Ga", 0.3344, 0.9998, 0.575], ["Ga", 0.1677, 0.1671, 0.5744], ["Ga", 0.3333, 0.5014, 0.5747], ["Ga", 0.5002, 0.8341, 0.5745], ["Ga", 0.5008, 0.3331, 0.5743], ["Ga", 0.6674, 0.6674, 0.574], ["Ga", 0.8339, 0.0008, 0.5743], ["Ga", 0.6672, 0.1671, 0.5747], ["Ga", 0.8329, 0.4995, 0.5746], ["Ga", 0.9999, 0.8335, 0.5741], ["Ga", 0.0005, 0.3339, 0.5748], ["N", 0.0, 0.5, 0.5599], ["N", 0.1667, 0.8333, 0.5599], ["N", 0.0, 0.0, 0.5599], ["N", 0.1667, 0.3333, 0.5599], ["N", 0.3333, 0.6667, 0.5599], ["N", 0.3333, 0.1667, 0.5599], ["N", 0.5, 0.5, 0.5599], ["N", 0.6667, 0.8333, 0.5599], ["N", 0.5, 0.0, 0.5599], ["N", 0.6667, 0.3333, 0.5599], ["N", 0.8333, 0.6667, 0.5599], ["N", 0.8333, 0.1667, 0.5599], ["Ga", 0.0, 0.5, 0.5158], ["Ga", 0.1667, 0.8333, 0.5158], ["Ga", 0.0, 0.0, 0.5158], ["Ga", 0.1667, 0.3333, 0.5158], ["Ga", 0.3333, 0.6667, 0.5158], ["Ga", 0.3333, 0.1667, 0.5158], ["Ga", 0.5, 0.5, 0.5158], ["Ga", 0.6667, 0.8333, 0.5158], ["Ga", 0.5, 0.0, 0.5158], ["Ga", 0.6667, 0.3333, 0.5158], ["Ga", 0.8333, 0.6667, 0.5158], ["Ga", 0.8333, 0.1667, 0.5158], ["N", 0.1667, 0.6667, 0.5013], ["N", 0.3333, 1.0, 0.5013], ["N", 0.1667, 0.1667, 0.5013], ["N", 0.3333, 0.5, 0.5013], ["N", 0.5, 0.8333, 0.5013], ["N", 0.5, 0.3333, 0.5013], ["N", 0.6667, 0.6667, 0.5013], ["N", 0.8333, 1.0, 0.5013], ["N", 0.6667, 0.1667, 0.5013], ["N", 0.8333, 0.5, 0.5013], ["N", 0.0, 0.8333, 0.5013], ["N", 1.0, 0.3333, 0.5013], ["Ga", 0.1667, 0.6667, 0.4572], ["Ga", 0.3333, 1.0, 0.4572], ["Ga", 0.1667, 0.1667, 0.4572], ["Ga", 0.3333, 0.5, 0.4572], ["Ga", 0.5, 0.8333, 0.4572], ["Ga", 0.5, 0.3333, 0.4572], ["Ga", 0.6667, 0.6667, 0.4572], ["Ga", 0.8333, 1.0, 0.4572], ["Ga", 0.6667, 0.1667, 0.4572], ["Ga", 0.8333, 0.5, 0.4572], ["Ga", 0.0, 0.8333, 0.4572], ["Ga", 1.0, 0.3333, 0.4572], ["N", 0.0, 0.5, 0.4427], ["N", 0.1667, 0.8333, 0.4427], ["N", 0.0, 0.0, 0.4427], ["N", 0.1667, 0.3333, 0.4427], ["N", 0.3333, 0.6667, 0.4427], ["N", 0.3333, 0.1667, 0.4427], ["N", 0.5, 0.5, 0.4427], ["N", 0.6667, 0.8333, 0.4427], ["N", 0.5, 0.0, 0.4427], ["N", 0.6667, 0.3333, 0.4427], ["N", 0.8333, 0.6667, 0.4427], ["N", 0.8333, 0.1667, 0.4427], ["Ga", 0.0, 0.5, 0.3986], ["Ga", 0.1667, 0.8333, 0.3986], ["Ga", 0.0, 0.0, 0.3986], ["Ga", 0.1667, 0.3333, 0.3986], ["Ga", 0.3333, 0.6667, 0.3986], ["Ga", 0.3333, 0.1667, 0.3986], ["Ga", 0.5, 0.5, 0.3986], ["Ga", 0.6667, 0.8333, 0.3986], ["Ga", 0.5, 0.0, 0.3986], ["Ga", 0.6667, 0.3333, 0.3986], ["Ga", 0.8333, 0.6667, 0.3986], ["Ga", 0.8333, 0.1667, 0.3986], ["N", 0.1667, 0.6667, 0.3841], ["N", 0.3333, 1.0, 0.3841], ["N", 0.1667, 0.1667, 0.3841], ["N", 0.3333, 0.5, 0.3841], ["N", 0.5, 0.8333, 0.3841], ["N", 0.5, 0.3333, 0.3841], ["N", 0.6667, 0.6667, 0.3841], ["N", 0.8333, 1.0, 0.3841], ["N", 0.6667, 0.1667, 0.3841], ["N", 0.8333, 0.5, 0.3841], ["N", 0.0, 0.8333, 0.3841], ["N", 1.0, 0.3333, 0.3841], ["H", 0.3333, 1.0, 0.3611], ["H", 0.1667, 0.1667, 0.3611], ["H", 0.3333, 0.5, 0.3611], ["H", 0.5, 0.8333, 0.3611], ["H", 0.6667, 0.6667, 0.3611], ["H", 0.6667, 0.1667, 0.3611], ["H", 0.8333, 0.5, 0.3611], ["H", 0.0, 0.8333, 0.3611], ["H", 1.0, 0.3333, 0.3611], ["Ga", 0.9966, 0.4939, 0.0012], ["Ga", 0.1664, 0.8292, 0.0012], ["Ga", 0.9932, 0.9972, 0.9972], ["Ga", 0.1612, 0.3262, 0.9997], ["Ga", 0.3352, 0.6633, 0.0039], ["Ga", 0.3257, 0.1574, 0.9998], ["Ga", 0.4981, 0.4993, 0.0015], ["Ga", 0.6628, 0.8333, 0.0015], ["Ga", 0.4916, 0.9977, 0.9969], ["Ga", 0.6616, 0.3307, 0.9998], ["Ga", 0.832, 0.667, 0.0011], ["Ga", 0.8307, 0.1652, 0.9998], ["N", 0.164, 0.6606, 0.0152], ["N", 0.3301, 0.9961, 0.0154], ["N", 0.1609, 0.1599, 0.0142], ["N", 0.3292, 0.4923, 0.0153], ["N", 0.4979, 0.8363, 0.0149], ["N", 0.4936, 0.3284, 0.0138], ["N", 0.6655, 0.6675, 0.0154], ["N", 0.8302, 0.999, 0.0145], ["N", 0.6615, 0.1636, 0.0128], ["N", 0.8308, 0.4977, 0.0142], ["N", 0.9995, 0.8333, 0.0134], ["N", 0.9964, 0.3289, 0.0151], ["Ga", 0.166, 0.666, 0.0591], ["Ga", 0.3337, 0.9999, 0.0586], ["Ga", 0.1657, 0.1654, 0.058], ["Ga", 0.3323, 0.4978, 0.059], ["Ga", 0.5004, 0.8353, 0.0587], ["Ga", 0.4986, 0.3321, 0.0582], ["Ga", 0.6667, 0.6672, 0.059], ["Ga", 0.8338, 0.0004, 0.0583], ["Ga", 0.6655, 0.1656, 0.0576], ["Ga", 0.833, 0.4996, 0.0585], ["Ga", 0.0003, 0.8345, 0.058], ["Ga", 0.9998, 0.3324, 0.0587], ["N", 0.0, 0.5, 0.073], ["N", 0.1667, 0.8333, 0.073], ["N", 0.0, 0.0, 0.073], ["N", 0.1667, 0.3333, 0.073], ["N", 0.3333, 0.6667, 0.073], ["N", 0.3333, 0.1667, 0.073], ["N", 0.5, 0.5, 0.073], ["N", 0.6667, 0.8333, 0.073], ["N", 0.5, 0.0, 0.073], ["N", 0.6667, 0.3333, 0.073], ["N", 0.8333, 0.6667, 0.073], ["N", 0.8333, 0.1667, 0.073], ["Ga", 0.0, 0.5, 0.1172], ["Ga", 0.1667, 0.8333, 0.1172], ["Ga", 0.0, 0.0, 0.1172], ["Ga", 0.1667, 0.3333, 0.1172], ["Ga", 0.3333, 0.6667, 0.1172], ["Ga", 0.3333, 0.1667, 0.1172], ["Ga", 0.5, 0.5, 0.1172], ["Ga", 0.6667, 0.8333, 0.1172], ["Ga", 0.5, 0.0, 0.1172], ["Ga", 0.6667, 0.3333, 0.1172], ["Ga", 0.8333, 0.6667, 0.1172], ["Ga", 0.8333, 0.1667, 0.1172], ["N", 0.1667, 0.6667, 0.1316], ["N", 0.3333, 1.0, 0.1316], ["N", 0.1667, 0.1667, 0.1316], ["N", 0.3333, 0.5, 0.1316], ["N", 0.5, 0.8333, 0.1316], ["N", 0.5, 0.3333, 0.1316], ["N", 0.6667, 0.6667, 0.1316], ["N", 0.8333, 1.0, 0.1316], ["N", 0.6667, 0.1667, 0.1316], ["N", 0.8333, 0.5, 0.1316], ["N", 0.0, 0.8333, 0.1316], ["N", 1.0, 0.3333, 0.1316], ["Ga", 0.1667, 0.6667, 0.1758], ["Ga", 0.3333, 1.0, 0.1758], ["Ga", 0.1667, 0.1667, 0.1758], ["Ga", 0.3333, 0.5, 0.1758], ["Ga", 0.5, 0.8333, 0.1758], ["Ga", 0.5, 0.3333, 0.1758], ["Ga", 0.6667, 0.6667, 0.1758], ["Ga", 0.8333, 1.0, 0.1758], ["Ga", 0.6667, 0.1667, 0.1758], ["Ga", 0.8333, 0.5, 0.1758], ["Ga", 0.0, 0.8333, 0.1758], ["Ga", 1.0, 0.3333, 0.1758], ["N", 0.0, 0.5, 0.1902], ["N", 0.1667, 0.8333, 0.1902], ["N", 0.0, 0.0, 0.1902], ["N", 0.1667, 0.3333, 0.1902], ["N", 0.3333, 0.6667, 0.1902], ["N", 0.3333, 0.1667, 0.1902], ["N", 0.5, 0.5, 0.1902], ["N", 0.6667, 0.8333, 0.1902], ["N", 0.5, 0.0, 0.1902], ["N", 0.6667, 0.3333, 0.1902], ["N", 0.8333, 0.6667, 0.1902], ["N", 0.8333, 0.1667, 0.1902], ["Ga", 0.0, 0.5, 0.2344], ["Ga", 0.1667, 0.8333, 0.2344], ["Ga", 0.0, 0.0, 0.2344], ["Ga", 0.1667, 0.3333, 0.2344], ["Ga", 0.3333, 0.6667, 0.2344], ["Ga", 0.3333, 0.1667, 0.2344], ["Ga", 0.5, 0.5, 0.2344], ["Ga", 0.6667, 0.8333, 0.2344], ["Ga", 0.5, 0.0, 0.2344], ["Ga", 0.6667, 0.3333, 0.2344], ["Ga", 0.8333, 0.6667, 0.2344], ["Ga", 0.8333, 0.1667, 0.2344], ["N", 0.1667, 0.6667, 0.2488], ["N", 0.3333, 1.0, 0.2488], ["N", 0.1667, 0.1667, 0.2488], ["N", 0.3333, 0.5, 0.2488], ["N", 0.5, 0.8333, 0.2488], ["N", 0.5, 0.3333, 0.2488], ["N", 0.6667, 0.6667, 0.2488], ["N", 0.8333, 1.0, 0.2488], ["N", 0.6667, 0.1667, 0.2488], ["N", 0.8333, 0.5, 0.2488], ["N", 0.0, 0.8333, 0.2488], ["N", 1.0, 0.3333, 0.2488], ["H", 0.3333, 1.0, 0.2718], ["H", 0.1667, 0.1667, 0.2718], ["H", 0.3333, 0.5, 0.2718], ["H", 0.5, 0.8333, 0.2718], ["H", 0.6667, 0.6667, 0.2718], ["H", 0.6667, 0.1667, 0.2718], ["H", 0.8333, 0.5, 0.2718], ["H", 0.0, 0.8333, 0.2718], ["H", 1.0, 0.3333, 0.2718], ["Hf", 0.3778, 0.4861, 0.8067], ["O", 0.1217, 0.8049, 0.6724], ["O", 0.1921, 0.5857, 0.8633], ["O", 0.3382, 0.164, 0.6762], ["O", 0.3658, 0.2681, 0.7923], ["Hf", 0.7086, 0.9993, 0.6994], ["O", 0.6915, 0.06, 0.904], ["O", 0.9632, 0.9976, 0.9561], ["O", 0.7936, 0.7507, 0.7864], ["Ta", 0.3483, 0.7943, 0.7119], ["O", 0.3114, 0.8385, 0.7729], ["O", 0.8363, 0.1713, 0.9578], ["O", 0.1642, 0.9852, 0.7764], ["O", 0.7662, 0.0029, 0.8457], ["Ta", 0.3012, 0.7698, 0.8751], ["O", 0.5277, 0.5321, 0.9602], ["O", 0.1505, 0.6835, 0.7254], ["O", 0.0373, 0.1269, 0.8049], ["O", 0.8337, 0.6564, 0.6739], ["O", 0.6657, 0.6421, 0.7266], ["O", 0.355, 0.6456, 0.7335], ["O", 0.5148, 0.4984, 0.6712], ["O", 0.662, 0.3256, 0.6762], ["Hf", 0.6522, 0.5013, 0.6972], ["O", 0.7286, 0.4742, 0.7895], ["O", 0.4958, 0.8577, 0.8586], ["O", 0.3984, 0.98, 0.8932], ["O", 0.1523, 0.4606, 0.9153], ["Ta", 0.1766, 0.1628, 0.7775], ["Hf", 0.177, 0.5135, 0.7541], ["Ta", 0.125, 0.7947, 0.7671], ["Ta", 0.2918, 0.9593, 0.9311], ["O", 0.2851, 0.1111, 0.9591], ["Hf", 0.6165, 0.0499, 0.7681], ["O", 0.0145, 0.4814, 0.9593], ["Ta", 0.7734, 0.4002, 0.8694], ["O", 0.7807, 0.5139, 0.9038], ["O", 0.8028, 0.7473, 0.846], ["Hf", 0.5476, 0.3563, 0.7691], ["O", 0.5223, 0.163, 0.7588], ["Hf", 0.4303, 0.812, 0.8108], ["O", 0.5439, 0.0292, 0.6755], ["Hf", 0.8936, 0.1808, 0.8201], ["O", 0.8787, 0.3545, 0.9006], ["O", 0.7695, 0.9258, 0.736], ["Hf", 0.7974, 0.995, 0.9305], ["O", 0.5175, 0.3377, 0.7243], ["Hf", 0.6707, 0.8075, 0.8573], ["O", 0.0043, 0.7895, 0.7339], ["Hf", 0.1574, 0.1547, 0.9305], ["Ta", 0.8177, 0.6293, 0.8171], ["O", 0.5757, 0.2532, 0.8785], ["O", 0.5446, 0.0223, 0.8111], ["O", 0.1558, 0.1607, 0.7339], ["O", 0.3196, 0.27, 0.9045], ["Hf", 0.0964, 0.5794, 0.8229], ["Ta", 0.6828, 0.5137, 0.938], ["O", 0.8073, 0.1625, 0.7819], ["Ta", 0.9809, 0.3213, 0.9289], ["O", 0.1385, 0.2957, 0.959], ["O", 0.8494, 0.1795, 0.6752], ["Hf", 0.5179, 0.6796, 0.9319], ["Ta", 0.9917, 0.6787, 0.6996], ["O", 0.7062, 0.1777, 0.7232], ["O", 0.5263, 0.5391, 0.7761], ["O", 0.0255, 0.0192, 0.6739], ["O", 0.6859, 0.8146, 0.9036], ["O", 0.6518, 0.8433, 0.9596], ["O", 0.9145, 0.5452, 0.8436], ["O", 0.3279, 0.9622, 0.7155], ["O", 0.0662, 0.5868, 0.7763], ["O", 0.2589, 0.8017, 0.8343], ["O", 0.6654, 0.4731, 0.847], ["O", 0.1534, 0.9858, 0.913], ["O", 0.0267, 0.3743, 0.7285], ["O", 0.6779, 0.8551, 0.672], ["O", 0.1789, 0.761, 0.9073], ["O", 0.9826, 0.1591, 0.9106], ["O", 0.2815, 0.6011, 0.7999], ["O", 0.8385, 0.5026, 0.7188], ["Hf", 0.1953, 0.6321, 0.9379], ["O", 0.0296, 0.3797, 0.8215], ["O", 0.3549, 0.6534, 0.9627], ["Ta", 0.6747, 0.7554, 0.7582], ["O", 0.5161, 0.6815, 0.828], ["O", 0.5712, 0.8367, 0.778], ["O", 0.3648, 0.3929, 0.8451], ["Hf", 0.5992, 0.072, 0.869], ["Hf", 0.4719, 0.3736, 0.8764], ["O", 0.2177, 0.3689, 0.7741], ["O", 0.4515, 0.9965, 0.9566], ["O", 0.0135, 0.7352, 0.8048], ["Hf", 0.5045, 0.1432, 0.7089], ["O", 0.1819, 0.802, 0.9604], ["O", 0.6525, 0.3568, 0.9585], ["O", 0.342, 0.7289, 0.6734], ["O", 0.3818, 0.7057, 0.9077], ["O", 0.819, 0.6605, 0.9592], ["Hf", 0.8734, 0.3469, 0.7035], ["O", 0.5342, 0.9239, 0.7274], ["Ta", 0.1777, 0.1646, 0.692], ["O", 0.5562, 0.5394, 0.9055], ["O", 0.7675, 0.2431, 0.8478], ["O", 0.9939, 0.5129, 0.6744], ["O", 0.182, 0.3168, 0.6745]]}, "definitions": "The barrier for holes is the channel's valence edge less the insulator's, and that for electrons is the insulator's conduction edge less the channel's. By our own rule, the glass's valence edge passes over one filled level for every 20 anions, which in oxides usually puts it 0.2 to 0.7 eV under the highest, and with nitrogen can put it further. Its conduction edge passes over up to as many empty levels that are spread over fewer than ten atoms.", "run_times": ["r²SCAN and HSE06 on the channel's crystal (4 atoms): 11 s on 16 vCPUs (Intel Xeon).", "melt, quench and vibrations of the glass with PET-MAD, 6 runs (96 atoms): 2,324 to 2,488 s each on 4 vCPUs (AMD EPYC).", "r²SCAN relaxation of the glass in the DFT code, 6 runs (96 atoms): 133 to 468 s each on 16 vCPUs (AMD EPYC, Intel Xeon).", "levels of the glass in the DFT code, once with HSE06 and twice with dielectric-dependent PBE0, 6 runs (96 atoms): 323 to 641 s each on 16 vCPUs (AMD EPYC, Intel Xeon).", "melt and quench of the insulator on the channel with PET-MAD, 10 runs (273 atoms): 571 to 1,569 s each on 16 vCPUs (AMD EPYC, Intel Xeon).", "r²SCAN relaxation of the stack in the DFT code, 10 runs (363 atoms): 396 to 597 s each on 16 vCPUs (AMD EPYC, Intel Xeon)."]}